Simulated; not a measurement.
{"formula": "Sr2Rh5Si4", "space_group": "Fmmm", "property": "orbital make-up of the electronic states", "method": {"name": "r²SCAN, with Löwdin's projections of the states", "program": "our DFT code", "known_error": "In our tests on 61 crystals, our DFT code and VASP agreed within 0.05 eV on a centre and 1 point on a share nine times in ten, but another choice of orbitals often changes a share by 10 to 60% of itself, and typically moves a centre by 0.1 eV, or by 0.3 for an early metal's d and 0.7 for a metal's p."}, "notes": ["Our DFT code projects the states on free atoms' orbitals, made orthogonal by Löwdin's method, and our own script averages over energy, so counts and shares are approximate.", "A shell's centre is the mean energy of the middle 80% of its filled states, over all its element's atoms, and its marks are the means around their 10% and 90% points. Its count includes its share of the bonds, so a formally empty shell has one too.", "Energies are from the Fermi level, and states are counted down to −12 eV, or −17 for Si 3p. A shell may have gaps between its marks, so its centre is a mean and needn't be a level. Weight in a distant band can pull a mark far out, and the centre too.", "Densities of states are of both spins, and are converged to about 5%, except beside narrow peaks and in dips. Those at the Fermi level are averaged over about 0.1 eV, so beside a steep edge they take in its tail.", "The rest of the states lies in shells that aren't named, such as most elements' outer s, or in no orbital, as between the atoms. Most metals' empty p shells aren't projected on, so their neighbours' counts and shares take in part of that weight.", "The empty d shell of Sr is projected on for the shares, and not for the counts.", "The d shell of Sr is wide enough to take in part of the neighbours' states, so its weight at the Fermi level can be too high."], "structure": {"cell": {"a": 5.737, "b": 10.121, "c": 13.512}, "sites": [["Sr", "8i", 0, 0, 0.3682], ["Rh", "4a", 0, 0, 0], ["Rh", "8e", 0.25, 0.25, 0], ["Rh", "8f", 0.25, 0.25, 0.25], ["Si", "16m", 0, 0.1609, 0.1285]], "relaxed_in": "r²SCAN", "starting_structure": "a calculated one from the Open Quantum Materials Database"}, "values": {"filled_shells": {"Rh 4d": {"electrons_per_atom": 8.5, "centre_eV": -3.16, "lower_mark_eV": -5.5, "upper_mark_eV": -1.4}, "Si 3p": {"electrons_per_atom": 2.8, "centre_eV": -3.94, "lower_mark_eV": -6.0, "upper_mark_eV": -1.1}}, "states_at_the_fermi_level_per_eV_per_atom": 0.47, "mean_states_per_eV_per_atom_in_ranges_from_the_fermi_level": {"−1.5 to 0 eV": 0.43, "−0.3 to 0 eV": 0.36, "0 to 0.3 eV": 0.44, "0 to 1.5 eV": 0.5}, "shares_at_the_fermi_level_percent": {"Rh 4d": 42, "Si 3p": 28, "Sr 4d": 14, "the rest": 16}, "states_at_the_fermi_level_per_eV_per_atom_of_its_element": {"Sr 4d": 0.36, "Rh 4d": 0.43, "Si 3p": 0.37}}, "ground_state": {"method": "r²SCAN", "program": "our DFT code", "energy_above_hull_meV_per_atom": 49, "magnetic_order": "none"}, "notes_on_the_results": {"notes": ["Within 1.5 eV of the Fermi level the density of states, per eV and atom and averaged over about 0.1 eV, is highest (1.01) at the lower end of that range. Within 1.5 eV of the Fermi level it is lowest (0.23) at −0.65 eV."]}, "run_times": {"this_property": ["Our DFT code, r²SCAN single point with density of states, 2 runs (11 atoms, 8×8×8 k-mesh, 14×14×14 k-mesh for the density of states): 30 to 42 s each on 16 vCPUs (AMD EPYC).", "Of these, the runs added for the analysis of the shells (methods run: r²SCAN) used 11 vCPU-minutes.", "Of these, the runs added for the analysis of the Fermi level (methods run: r²SCAN) used 8.0 vCPU-minutes.", "A calculation may also rest on runs that weren't added for it."]}}